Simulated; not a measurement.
{"formula": "ZnSiAsP", "space_group": "Cc", "property": "surface energy and band edges", "of": {"face": "(0 1 0)", "termination": "SiP, with ZnAs at 0.11 Å beneath it as cut"}, "method": {"name": "r²SCAN on a slab, with HSE06 for the band edges that are marked so", "program": "dft", "known_error": "In our tests on ten faces, ionisation energies were on average 0.4 eV off in HSE06 and 0.8 in r²SCAN, and up to 1.1 and 1.7 too low (MgO), and seven faces' affinities 0.3 and 0.4 eV off on average, and up to 0.9 and 1.2; the surface energy is untested."}, "notes": ["The band edges are the crystal's own, and leave out the face's states in the gap.", "The cut breaks 4.8 Si–P (2.27 Å) and 4.8 Zn–As (2.45 Å) bonds per nm², for the two new faces together.", "The slab is bare and stoichiometric. A learned potential (PET-OMat) chose its cut and starting positions, from which r²SCAN relaxed it, with its middle held. A reconstruction may have been missed.", "The remaining notes are on the crystal's structure and ground state.", "The gap in r²SCAN is typically 20 to 30% too narrow, by our tests."], "values": {"surface_energy_J_per_m2": 0.86, "ionisation_energy_eV": 5.38, "electron_affinity_eV": 3.95, "ionisation_energy_hse06_eV": 5.61, "electron_affinity_hse06_eV": 3.81, "gap_at_face_eV": 0.84, "empty_surface_states_below_conduction_bottom_eV": 0.58, "tensile_surface_stress_averaged_over_directions_N_per_m": 0.8, "outer_atoms_move_out_from_slab_middle_A": {"Si": -0.47, "P": 0.29}}, "structure": {"cell": {"a": 7.771, "b": 7.766, "c": 6.576, "beta": 125.75}, "sites": [["Zn", "4a", 0, 0.1338, 0], ["Si", "4a", 0.0137, 0.3803, 0.4998], ["As", "4a", 0.1403, 0.1307, 0.7499], ["P", "4a", 0.1256, 0.3842, 0.2502]], "relaxed_in": "r²SCAN", "starting_structure": "a calculated one from the Open Quantum Materials Database", "slab": {"atoms": 40, "thickness_A": 19.4, "surface_cell": {"a": 6.58, "b": 6.63, "gamma": 107.9}}}, "ground_state": {"method": "r²SCAN", "program": "dft", "energy_above_hull_meV_per_atom": 4, "magnetic_order": "none"}, "notes_on_the_results": {"notes": ["Another cut of this face gives 0.88 J/m²."]}, "run_times": {"this_property": ["The learned potential PET-OMat, first guess at the structure, which DFT may not use (8 atoms): 9 s on 4 vCPUs (AMD EPYC).", "The learned potential PET-OMat, screening and relaxations of candidate slabs, 3 runs (at most 128 atoms): from 41 s (1 face) to 2.8 min (14 faces) on 16 vCPUs (Intel Xeon), summing to 4.4 min.", "r²SCAN relaxation in a fixed cell, 8 runs (cell with vacuum): from 17 s (24 atoms, 9 k-points, 5 steps) to 59 s (64 atoms, 15 k-points, 6 steps) on 16 vCPUs, summing to 4.1 min.", "r²SCAN single point, 9 runs: from 9 s (8 atoms, 80 k-points) to 52 s (24 atoms, 16 k-points, cell with vacuum) on 4 vCPUs, summing to 3.6 min.", "r²SCAN single point, 15 runs: from 11 s (24 atoms, 16 k-points, cell with vacuum) to 2.2 min (32 atoms, 100 k-points, cell with vacuum) on 16 vCPUs, summing to 11 min.", "r²SCAN single point with band energies, 4 runs (cell with vacuum): from 54 s (40 atoms, 16 k-points, bands at 20 k-points) to 89 s (64 atoms, 18 k-points, bands at 22 k-points) on 16 vCPUs, summing to 4.8 min.", "r²SCAN single point with band energies, 2 runs (8 atoms, bands at 1 k-point): 7 s (48 k-points) and 10 s (100 k-points) on 4 vCPUs (AMD EPYC).", "HSE06 single point with band energies (8 atoms, 100 k-points, bands at 3 k-points): 32 s on 16 vCPUs (AMD EPYC).", "HSE06 single point, 4 runs (cell with vacuum): from 14 s (24 atoms, 4 k-points) to 2.6 min (48 atoms, 6 k-points) on 16 vCPUs, summing to 4.0 min.", "Together these used 7.9 vCPU-hours.", "These runs were for 5 cuts of its faces together."]}}